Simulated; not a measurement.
{"formula": "MgPd14In", "space_group": "P4/mmm", "property": "plasma frequency and Fermi velocity", "method": {"name": "r²SCAN", "program": "The DFT code and BoltzTraP2 26.3.1", "known_error": "In our tests on 28 metals, its plasma frequencies missed the measured ones by 13% in the median and were mostly too high, most of all in the magnets Fe and FeSn, at 1.7 and 2.6 times the measured."}, "notes": ["BoltzTraP2 interpolated the bands from 10115 irreducible k-points. The sums over the Fermi surface are at 300 K, without spin–orbit coupling. The plasma frequency is Drude's, unscreened. All electrons are taken to have one mean free path λ, which isn't calculated. Correlations that make electrons heavier are left out."], "values": {"plasma_frequency_eV": 4.6, "rms_fermi_velocity_1e5_m_per_s": 3.47, "resistivity_times_mean_free_path_1e-16_ohm_m2": 9.77, "lowest_plasma_frequency_eV": 4.08, "highest_plasma_frequency_eV": 4.84, "resistivity_times_mean_free_path_along_best_axis_1e-16_ohm_m2": 9.01, "resistivity_times_mean_free_path_along_worst_axis_1e-16_ohm_m2": 11.8}, "structure": {"cell": {"a": 5.565, "c": 7.87}, "sites": [["Mg", "1a", 0, 0, 0], ["Pd", "1b", 0, 0, 0.5], ["Pd", "1d", 0.5, 0.5, 0.5], ["Pd", "2e", 0, 0.5, 0.5], ["Pd", "2f", 0, 0.5, 0], ["Pd", "8r", 0.2488, 0.2488, 0.2506], ["In", "1c", 0.5, 0.5, 0]], "relaxed_in": "r²SCAN", "starting_structure": "a calculated one from the Alexandria database"}, "ground_state": {"method": "r²SCAN", "program": "dft", "energy_above_hull_meV_per_atom": 11, "magnetic_order": "none"}, "notes_on_the_results": {"notes": ["The plasma frequency is 4.84 eV in the ab plane and 4.08 along c, with a root mean square of 4.60. On their own k-mesh, these sums have 1.02 states per eV and atom at the Fermi level.", "The resistivity times λ is 9.01 × 10⁻¹⁶ Ω m² in the ab plane and 11.8 along c, with a harmonic mean of 9.77."]}, "run_times": {"this_property": ["r²SCAN single point with band energies, 38 runs (16 atoms, 245 k-points): from 14 s (bands at 40 k-points) to 96 s (bands at 468 k-points) on 16 vCPUs, summing to 23 min.", "BoltzTraP2, band interpolation and Boltzmann transport, 5 runs (16 atoms, 20 bands): from 8 s (40 irreducible k-points) to 32 s (1,404 irreducible k-points) on 4 vCPUs (AMD EPYC), summing to 84 s.", "BoltzTraP2, band interpolation and Boltzmann transport, 2 runs (16 atoms, 20 bands): 76 s (3,672 irreducible k-points) and 9.2 min (10,115 irreducible k-points) on 32 vCPUs (AMD EPYC).", "Together these used 12 vCPU-hours."]}}